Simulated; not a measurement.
{"formula": "Ba4RhSbO8", "space_group": "Cmmm", "property": "point defect", "of": {"defect": "Sb on Rh's site"}, "method": {"name": "r²SCAN supercell at one k-point, searched from several starting structures in PBEsol, corrected for its size, and set against HSE06's band edges", "program": "VASP 6.6.1, with our DFT code for the band edges and the permittivity, and pydefect 0.10.1 for the correction"}, "notes": ["Charges from +2 to 0 were calculated, in a supercell of 84 atoms whose images lie 11.5 Å apart. There, at one mean-value k-point, away from Γ, VASP relaxed ten defect structures with PBEsol, and then, with r²SCAN, the best at each charge that the defect held. A relaxation stops, often at its first step in the second functional, once it is predicted to gain under 4 meV more in the first or 8 meV in the second, and that gain is counted. One that runs out of steps may have up to 50 meV left. The size correction (after Kumagai and Oba) uses a static permittivity of 12.8 to 15.8 by axis.", "Only the nearest neighbours are listed, so longer bonds may be left out."], "caution": "Some of these results are doubtful; see the notes after them.", "values": {"host_band_gap_eV": 1.84, "stable_charges": [2, 1], "further_charges_may_be_stable": true, "transition_levels": [{"charges": "+2/+1", "above_valence_band_eV": null, "below_conduction_band_eV": null}], "formation_energy_with_fermi_level_at_valence_band_top_eV": {"+2": -2.3, "+1": null}, "formation_energy_with_fermi_level_in_mid_gap_eV": -0.46, "growth_for_these_energies": {"favours_the_defect": "most", "chemical_potentials_from_elements_at_0_K_eV": {"Sb": -2.23, "Rh": 0.0}, "in_equilibrium_with": ["elemental Rh", "solid Ba₅Sb₂O₁₀ (structure by analogy)"]}, "opposite_growth": {"chemical_potentials_from_elements_at_0_K_eV": {"Sb": -3.74, "Rh": -0.91}, "in_equilibrium_with": ["solid Ba₅Sb₂O₁₀ (structure by analogy)", "solid Ba₅Rh₂O₉ (structure by analogy)", "solid Ba₉Rh₈O₂₄ from the Materials Project"], "adds_to_formation_energy_eV": 0.61}}, "structure": {"cell": {"a": 5.76, "b": 13.321, "c": 5.76}, "sites": [["Ba", "4i", 0, 0.3535, 0], ["Ba", "4j", 0, 0.144, 0.5], ["Rh", "2a", 0, 0, 0], ["Sb", "2c", 0.5, 0, 0.5], ["O", "4i", 0, 0.158, 0], ["O", "4j", 0, 0.3509, 0.5], ["O", "8o", 0.2535, 0, 0.2576]], "relaxed_in": "r²SCAN", "starting_structure": "a guess, made by putting other elements into another crystal's structure, and relaxing or resizing it with learned potentials"}, "ground_state": {"method": "r²SCAN", "program": "our DFT code", "energy_above_hull_meV_per_atom": 0, "magnetic_order": "none"}, "notes_on_the_results": {"notes": ["Aligned by the mean electrostatic potential, HSE06's valence-band top lies 0.99 eV below r²SCAN's, and its conduction-band bottom 0.44 eV above r²SCAN's, whose gap is 0.42 eV with the supercell's settings. These values leave out spin–orbit coupling, which narrows the ground state's gap by 0.02 eV. Unless it is said below, a deep level stays put while those edges move, so its depth changes by that edge's shift.", "The level (+2/+1) isn't settled: at a charge of +1, not every starting structure settled in the search for a distortion that traps its electron. It isn't known whether the defect can turn negative.", "At a charge of +2, it has 6 O at 1.94 to 2.03 Å, where Rh had 6 O at 2.09 Å.", "These further numbers aren't settled. With a calculated band mass of 0.85 free-electron masses, a hydrogen-like model would bind the electron at a charge of +1 by roughly 0.21 eV.", "Whether a charge more negative than +1 is stable isn't known, since that turns on an energy that this method can't give.", "These numbers aren't settled, and are only for information. With the Fermi level at the valence-band top, the formation energy came out at −0.67 eV or less at a charge of +1 and 1.12 eV or less at 0. A bound isn't a run's energy, but that of the next charge with a weakly bound carrier added.", "O₂ is taken as no richer than at 1000 K and 1 bar, and all else is at 0 K. With the Fermi level less than 1.15 eV above the valence-band top its energy is below zero, so it would form until it had pushed the Fermi level back.", "The remaining notes are on the crystal's structure and ground state.", "In our tests on compounds of Rh, Ir, Pd, Pt or Au with oxygen or a halogen, so narrow a gap in r²SCAN was typically 45 to 65% narrower than HSE06's, which may itself be too wide."], "on_the_method": {"known_error": "This sort of defect wasn't checked systematically, but donors' levels deeper than 0.1 eV were 0.4 eV from measured ones on average, and anion vacancies' 0.6 eV; formation energies were 0.5 eV off for Schottky and Frenkel pairs, nearly all in halides, and a like calculation of neutral oxygen vacancies was 0.8 eV off."}}, "run_times": {"this_property": ["Our DFT code, r²SCAN single point (14 atoms, 48 k-points): 5 s on 4 vCPUs (AMD EPYC).", "Our DFT code, HSE06 single point with band energies (14 atoms, 90 k-points, bands at 4 k-points): 2.3 min on 16 vCPUs (Intel Xeon).", "Our DFT code, r²SCAN single point with band energies (14 atoms, 90 k-points, bands at 4 k-points): 10 s on 4 vCPUs (AMD EPYC).", "Our DFT code, r²SCAN DFPT Γ-point phonons, permittivity and Born charges with their ground state (14 atoms, 200 k-points, further k-points of its own for the field's response): 98 s on 16 vCPUs (AMD EPYC).", "pydefect, finite-size charge corrections, 6 runs: 2 to 3 s each on 4 vCPUs, summing to 13 s.", "Its runs, timed or not, include those on the perfect crystal, and any on an element, but not those behind its hull of competing phases."]}}